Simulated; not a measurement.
{"reaction": "[CrO₂F(OH)] + HF ⇌ [CrO₂F₂] + H₂O", "what": "Exchange of hydroxide, oxide or water for HF, to give Cr(VI) with 2 × fluoride, at a net charge of 0", "ligand": {"name": "fluoride", "as_a_neutral_molecule": "HF", "SMILES_without_its_movable_protons,_and_with_its_donors_numbered": "[F-:1]"}, "about": "An equilibrium in water at 25 °C and infinite dilution, of the sort that decides what wet etches, cleans and polishes dissolve and keep in solution. A complex here has one central atom, and is given in its lowest form found, with whatever number of bound waters that has. Ions and ligands are crossed to fill series, so many of these species would really precipitate, polymerise or react further, or form too slowly to be seen, and none of that is considered.", "series": ["Exchange of hydroxide, oxide or water for HF, to give M(VI) with 2 × fluoride, at a net charge of 0", "Exchange of hydroxide, oxide or water for L, with a charge of 0, to give Cr(VI) with 2 × L, at a net charge of 0", "Exchange of hydroxide, oxide or water for HF, to give Cr(VI) with n × fluoride, at a net charge of 0", "Exchange of hydroxide, oxide or water for HF, to give Cr(VI) with 2 × fluoride, at a net charge of q"], "method": {"solvent": "There are two models of the water, both inside a continuum. The fuller one gives each solute 12 explicit outer waters, beyond any that are bound to its centre. The other has no outer waters. The continuum has no hydrogen bonds, and hydrates small or highly charged ions too weakly, so without outer waters a reaction that neutralises charge is often too favourable by many powers of ten.", "structures": "The learned potential OrbMol-v2, with a cheap continuum and corrections from DFT, searched the number of bound waters, the donors, the protons' places, the shape and the conformation. The lowest forms were then relaxed in B3LYP-D4 by PySCF, in C-PCM water with SMD's radii, with def2-SVP on H to F, def2-TZVP on heavier atoms (less the main groups' f functions), and diffuse functions on N, chalcogens and halogens. They were ranked by their free energy in ωB97M-V, the main method, less 8 kJ/mol for each bound water, which is our estimate of its gain from outer waters. The lowest was given outer waters, as were any close second and any likely form with one or two more bound waters, which may last only among outer ones. The lowest of those was then taken, by that method and the potential's vibrations, or by DFT's own where those were in doubt. It's used in every method. The model with no outer waters uses the form from which that cluster was begun, which needn't be its own lowest. Except under its clusters, a species is described below as it is with no outer waters.", "outer_waters": "The learned potential searched about 250 arrangements of the outer waters on that form, and B3LYP-D4 relaxed the whole of the likeliest cluster in which the solute keeps its protons and ligands. Its vibrations are from one-sided differences of DFT's forces, less the potential's estimate of their anharmonic error. A solute X has the chemical potential of X(H₂O)₁₂, less that of (H₂O)₁₂ at a twelfth of the liquid's concentration. One minimum so stands for the liquid's many arrangements. Bound waters may come off as it relaxes, which leaves more than 12 outer ones, and those further ones are subtracted at water's own chemical potential. The solute's conformation isn't searched again among the waters, so it may keep an inner hydrogen bond that they would really open. A free ligand, or an ion with only water's ligands, usually has the mean of two or three independent searches. Any CCSD(T) value with outer waters is ωB97M-V's, plus what CCSD(T) changes in the reaction without them, in which each proton is for this counted as H₃O⁺ less H₂O. There is none if a species has another form among the waters.", "free_energies": "All methods share the terms for nuclear motion: a rigid rotor with B3LYP-D4's unscaled harmonic vibrations, from differences of its forces, with Grimme's free-rotor entropy for modes under about 100 cm⁻¹. Small imaginary wavenumbers, which waters' nearly free turns often give, count as real. The terms include the spin's multiplicity and the symmetry number, which for a complex and its clusters is that of its donors on the nearest ideal polyhedron, halved if it's chiral and its ligand isn't. A linear complex has the whole molecule's, if that is larger. Other forms, conformers and orbital degeneracy aren't counted. Solutes are at 1 mol/L, and water is the pure liquid.", "stand_ins": "So it searched again, with a closed-shell element standing in for the centre, for the outer waters of [CrO₂F(OH)], and for the outer waters of [CrO₂F₂]. DFT relaxed both results with the real element, and the second was taken if it was clearly lower or a new form.", "energies": "Final energies are single points by PySCF, in the def2-TZVPD basis with density fitting, in SMD's continuum of water at 25 °C, with SMD18's radii for Br and I and at least 2 Å for each metal. Elements past Kr have def2's scalar-relativistic core potentials, and there is no other relativity, no spin–orbit coupling and no counterpoise correction. The second continuum is C-PCM, with 1.2 times the van der Waals radii (1.32 Å for H, and at least 2.4 Å for metals) and no surface tensions. The values in a vacuum are on the same structures. There most ions with two or more negative charges don't bind their last electrons, which only the basis holds in. CCSD(T) is a composite estimate of its basis limit in a vacuum, with ωB97M-V's solvation energy added: Hartree–Fock in quadruple zeta, MP2's correlation extrapolated from triple and quadruple zeta (both by PySCF), and Psi4's DLPNO-CCSD(T) less its local MP2 in triple zeta, with its normal cut-offs, but for a tight one on pairs and looser ones on triples. The bases are jun-cc-pV(n+d)Z for H, B to F and Al to Cl, cc-pwCVnZ for the d block, and aug-cc-pwCVnZ less its highest diffuse shell for the heavier p block, with core potentials from Cu on. The d block's outer cores and the heavier p block's d shells are correlated, and other cores are frozen. On 14 small reactions of ours, the local approximation was 0.014 eV (0.6% of their mean size) from canonical CCSD(T) on average, and at most 0.04 eV (3%), and bound every complex a little too weakly. The local approximation can err more for a metal's oxo ions than for other species. On seven such reactions it was within 0.04 eV of canonical CCSD(T) for four, and off by 1.0, 2.2 and 2.3 powers of ten for the rest, the last being for HMnO₄'s pKa with no outer waters, which it puts at −2.0 against the canonical −4.3 (about 50% off).", "water": "With outer waters, a water molecule's chemical potential is the step from (H₂O)₁₂ to (H₂O)₁₃, by the means of about 16 searches of each. Without them, it's that of one molecule in the continuum, at 55.34 mol/L.", "properties": "Charges, spins and Wiberg's bond orders are of ωB97M-V's orbitals in SMD, in intrinsic atomic orbitals that are built on the free atoms' Hartree–Fock orbitals. The frontier levels are that calculation's too, where the lowest empty one is often a diffuse state, and the dipole is about the centre of mass.", "tests": "Of 464 species that were searched again with twice the starts, 13 came out over 14 kJ/mol lower with outer waters, which is 2.5 powers of ten in a constant, and 13 as much higher. The largest fall was 25 kJ/mol. Of 925 searches of outer waters on ions that had several, 1 ended over 25 kJ/mol above their middle one, or the lower of two. Such a stray is left out, but wouldn't be noticed in a complex with a ligand, which nearly always has only one. In 189 reactions with no outer waters, ωB97M-V/def2-QZVPPD was 2.9 kJ/mol from the main method on average (4.2% of their free energies' mean size). In 189 reactions with no outer waters, ωB97M-V by Psi4 was 0.9 kJ/mol from the main method on average (1.3% of their free energies' mean size).", "runs": "The runs below include those on rival forms, whose warnings needn't apply to the forms that are used."}, "doubts": ["Some of these results are doubtful; see the notes after them."], "no_value_with_outer_waters": "No cluster of [CrO₂F(OH)] lasted in DFT: in 5 attempts, a hydroxide or hydronium ion split off.", "results": [{"model": "with no outer waters", "equation": "[CrO₂F(OH)] + HF ⇌ [CrO₂F₂] + H₂O", "known_error": "We found too few measured constants of this sort to check it. As a rough guide, this is the check of our binding constants. Against 553 binding constants that were measured, or follow from measured constants, ωB97M-V's values with no outer waters were 9.3 powers of ten off on average (185% of their mean size), with a mean error of +9.3.", "log₁₀ K of exchange": {"ωB97M-V": -1.8, "PBE0-D3(BJ)": -2.3, "r²SCAN-D4": -1.6, "LC-ωPBE-D3(BJ)": -1.0, "CCSD(T)": -2.4}, "agreement": "The 5 methods agree in sign, and span 1.4, or 78% of ωB97M-V's value. They share the structures and the model of the water, whose errors aren't in that spread.", "in_another_continuum": {"ωB97M-V in C-PCM": -2.5}}], "free_energy's_parts_kJ_per_mol": {"ωB97M-V energy in a vacuum": -12.5, "ωB97M-V SMD solvation": 10.7, "B3LYP-D4 nuclear motion, with spin and symmetry": 11.8, "total with no outer waters": 10.0}, "species": [{"species": "[CrO₂F(OH)]", "spin": "singlet", "coordination_number": 4, "shape": "tetrahedral", "bonds_to_the_centre": [{"donor": "F", "B3LYP-D4_lengths_Å": [1.74], "ωB97M-V_bond_orders": [0.64]}, {"donor": "O", "B3LYP-D4_lengths_Å": [1.556, 1.559], "ωB97M-V_bond_orders": [1.85, 1.83]}, {"donor": "OH", "B3LYP-D4_lengths_Å": [1.725], "ωB97M-V_bond_orders": [0.94]}], "ωB97M-V_charges_e": {"Cr": 1.55, "F": -0.49, "OH": -0.23, "O, on average": -0.41}, "most_positive_proton": {"on": "O", "ωB97M-V_charge_e": 0.445, "B3LYP-D4_bond_length_Å": 0.98}, "ωB97M-V_levels_eV": {"highest filled": -12.157, "lowest empty": -1.9}, "ωB97M-V_dipole_D": 3.53, "ωB97M-V_SMD_solvation_energy_kJ_per_mol": -34.5, "CCSD_T1_diagnostic": 0.0364, "B3LYP-D4_zero_point_energy_kJ_per_mol": 59.3, "symmetry_number": 1, "searched": {"relaxations by the learned potential": 132, "constitutions ranked by DFT": 2, "forms that DFT began to relax": 6}}, {"species": "HF", "spin": "singlet", "most_positive_proton": {"on": "F", "ωB97M-V_charge_e": 0.511, "B3LYP-D4_bond_length_Å": 0.936}, "ωB97M-V_most_negative_donor's_charge_e": -0.51, "ωB97M-V_levels_eV": {"highest filled": -14.327, "lowest empty": 2.126}, "ωB97M-V_dipole_D": 2.17, "ωB97M-V_SMD_solvation_energy_kJ_per_mol": -17.9, "CCSD_T1_diagnostic": 0.01, "B3LYP-D4_zero_point_energy_kJ_per_mol": 23.4, "symmetry_number": 1, "searched": {"relaxations by the learned potential": 88, "constitutions ranked by DFT": 1, "forms that DFT began to relax": 1}, "its_clusters_with_outer_waters": [{"hydrogen_bonds_given_to_the_outer_waters": 1, "hydrogen_bonds_taken_from_them": 2, "ωB97M-V_charge_on_them_e": 0.17, "ωB97M-V_chemical_potential_less_that_with_no_outer_waters_kJ_per_mol": -12.1}, {"hydrogen_bonds_given_to_the_outer_waters": 1, "hydrogen_bonds_taken_from_them": 1, "ωB97M-V_charge_on_them_e": 0.16, "ωB97M-V_chemical_potential_less_that_with_no_outer_waters_kJ_per_mol": -9.1}, {"hydrogen_bonds_given_to_the_outer_waters": 1, "hydrogen_bonds_taken_from_them": 2, "ωB97M-V_charge_on_them_e": 0.17, "ωB97M-V_chemical_potential_less_that_with_no_outer_waters_kJ_per_mol": -8.6}]}, {"species": "[CrO₂F₂]", "spin": "singlet", "coordination_number": 4, "shape": "tetrahedral", "bonds_to_the_centre": [{"donor": "F", "B3LYP-D4_lengths_Å": [1.721, 1.721], "ωB97M-V_bond_orders": [0.69, 0.69]}, {"donor": "O", "B3LYP-D4_lengths_Å": [1.548, 1.548], "ωB97M-V_bond_orders": [1.92, 1.92]}], "ωB97M-V_charges_e": {"Cr": 1.61, "F, on average": -0.46, "O, on average": -0.35}, "ωB97M-V_levels_eV": {"highest filled": -12.575, "lowest empty": -2.466}, "ωB97M-V_dipole_D": 0.34, "ωB97M-V_SMD_solvation_energy_kJ_per_mol": -11.0, "CCSD_T1_diagnostic": 0.0362, "B3LYP-D4_zero_point_energy_kJ_per_mol": 30.6, "symmetry_number": 2, "searched": {"relaxations by the learned potential": 132, "constitutions ranked by DFT": 4, "forms that DFT began to relax": 6}, "other_forms": [{"form": "[CrO₂F₂(H₂O)₂]", "spin": "singlet", "shape": "octahedral", "donors": {"F": 2, "O": 2, "H₂O": 2}, "free_energy_above_it_with_no_outer_waters_kJ_per_mol": {"ωB97M-V": 16.0, "PBE0-D3(BJ)": 22.4, "r²SCAN-D4": 3.9, "LC-ωPBE-D3(BJ)": 25.7}}, {"form": "[CrO₂F₂(H₂O)]", "spin": "singlet", "shape": "square pyramidal", "donors": {"F": 2, "O": 2, "H₂O": 1}, "free_energy_above_it_with_no_outer_waters_kJ_per_mol": {"ωB97M-V": 15.8, "PBE0-D3(BJ)": 18.4, "r²SCAN-D4": 8.3, "LC-ωPBE-D3(BJ)": 20.9}}], "B3LYP-D4_harmonic_wavenumbers_cm⁻¹": "206 279 284 307 419 705 743 1081 1101", "B3LYP-D4_atoms_Å": "Cr 0.000 0.000 0.000; F 0.801 1.473 -0.390; F -0.979 0.192 1.403; O -0.887 -0.439 -1.190; O 1.049 -1.110 0.251", "forms_compared_with_outer_waters": {"about": "Each is from its own search, and as DFT left it. Their free energies are by ωB97M-V and the learned potential's vibrations, and are unsure by about 10 kJ/mol. ", "forms": [{"form": "[CrO₂F₂(H₂O)]", "spin": "singlet", "shape": "trigonal bipyramidal", "donors": {"F": 2, "O": 2, "H₂O": 1}, "free_energy_kJ_per_mol": 0}, {"form": "[CrO₂F₂(H₂O)₂]", "spin": "singlet", "shape": "octahedral", "donors": {"F": 2, "O": 2, "H₂O": 2}, "free_energy_kJ_per_mol": 13}]}, "its_clusters_with_outer_waters": [{"its_form_in_this_cluster": {"form": "[CrO₂F₂(H₂O)]", "spin": "singlet", "shape": "trigonal bipyramidal", "donors": {"F": 2, "O": 2, "H₂O": 1}}, "hydrogen_bonds_given_to_the_outer_waters": 1, "hydrogen_bonds_taken_from_them": 1, "ωB97M-V_charge_on_them_e": 0.05, "B3LYP-D4_bonds_to_the_centre_Å": {"F": [1.764, 1.765], "O": [1.547, 1.563], "H₂O": [2.24]}, "ωB97M-V_chemical_potential_less_that_with_no_outer_waters_kJ_per_mol": 22.6}], "the_first_cluster's_B3LYP-D4_atoms_Å": "Cr 0.000 0.000 0.000; F 1.749 0.121 0.201; F -1.315 1.122 0.357; O -0.027 0.159 -1.555; O -0.444 -1.453 0.292; O 0.178 0.351 2.205; H 0.941 -0.165 2.604; H 0.316 1.283 2.436; O 0.058 -4.408 0.958; H 0.230 -5.348 1.200; H -0.844 -4.363 0.555; O 2.011 -1.234 3.233; H 2.673 -1.658 2.608; H 2.509 -0.961 4.018; O 0.821 -6.881 1.928; H 1.097 -6.489 2.791; H 0.106 -7.497 2.147; O 2.063 -3.309 -0.516; H 1.299 -3.708 -0.026; H 1.683 -2.560 -1.000; O 1.637 -5.426 4.130; H 1.548 -5.699 5.056; H 1.059 -4.627 4.017; O -3.473 -1.919 1.124; H -4.365 -2.070 1.471; H -2.917 -1.705 1.919; O -1.881 -1.315 3.250; H -1.264 -2.072 3.381; H -1.289 -0.606 2.925; O -2.404 -4.074 -0.169; H -3.013 -4.820 -0.065; H -2.832 -3.319 0.311; O 3.660 -2.494 1.582; H 3.111 -2.761 0.805; H 3.843 -3.334 2.067; O 0.131 -3.265 3.435; H 0.818 -2.558 3.404; H 0.078 -3.612 2.508; O 4.087 -4.838 3.000; H 4.750 -4.719 3.696; H 3.250 -5.054 3.477"}], "notes_on_the_results": {"doubts": ["[CrO₂F(OH)]: CCSD's T1 diagnostic is large, at 0.036, so CCSD(T) is less sure than usual.", "[CrO₂F₂]: CCSD's T1 diagnostic is large, at 0.036, so CCSD(T) is less sure than usual."]}, "run_times": ["a search by a learned potential (OrbMol-v2, with a cheap continuum), with single points and forces by B3LYP-D4 in C-PCM water in PySCF, 2 runs (9 to 11 atoms): 67 to 76 s each on 8 vCPUs (Intel Xeon).", "relaxation of the likeliest forms by B3LYP-D4 in C-PCM water, in PySCF, 3 runs (2 to 9 atoms): 16 to 172 s each on 4 vCPUs (AMD EPYC).", "a search by a learned potential (OrbMol-v2, with a cheap continuum), with single points by B3LYP-D4 in C-PCM water in PySCF, 2 runs (2 to 3 atoms): 18 to 21 s each on 8 vCPUs (AMD EPYC).", "vibrations by B3LYP-D4 in C-PCM water, in PySCF, 6 runs (2 to 11 atoms): 5 to 255 s each on 4 vCPUs (AMD EPYC).", "def2-TZVPD single points in PySCF, in four functionals in SMD water, and in ωB97M-V also in C-PCM and a vacuum, 9 runs (2 to 11 atoms): 9 to 345 s each on 4 vCPUs (AMD EPYC, Intel Xeon).", "a search for forms with more bound waters by a learned potential (OrbMol-v2, with a cheap continuum), with single points by B3LYP-D4 in C-PCM water in PySCF (9 atoms): 18 s on 8 vCPUs (AMD EPYC).", "a search of outer waters by a learned potential (OrbMol-v2, with a cheap continuum), 7 runs (38 to 47 atoms): 374 to 958 s each on 32 vCPUs (AMD EPYC, Intel Xeon).", "relaxation with outer waters by B3LYP-D4 in C-PCM water, in PySCF, 11 runs (38 to 47 atoms): 313 to 2,646 s each on 16 vCPUs (AMD EPYC, Intel Xeon).", "a search of outer waters by a learned potential (OrbMol-v2, with a cheap continuum), with a closed-shell stand-in for the centre, 4 runs (41 to 47 atoms): 632 to 1,549 s each on 32 vCPUs (AMD EPYC).", "vibrations with outer waters by B3LYP-D4 in C-PCM water, in PySCF, 4 runs (38 to 41 atoms): 856 to 1,622 s each on 32 vCPUs (AMD EPYC, Intel Xeon).", "def2-TZVPD single points in PySCF, in three functionals in SMD water, 3 runs (38 atoms): 551 to 857 s each on 8 vCPUs (AMD EPYC, Intel Xeon).", "relaxation of the likeliest forms by B3LYP-D4 in C-PCM water, in PySCF (11 atoms): 162 s on 8 vCPUs (Intel Xeon).", "def2-TZVPD single points in PySCF, in three functionals in SMD water, 2 runs (41 to 47 atoms): 1,225 to 1,700 s each on 16 vCPUs (AMD EPYC, Intel Xeon)."]}